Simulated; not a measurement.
{"formula": "KNa2CeCl8", "space_group": "P2/m", "property": "refractive index and optical absorption", "method": {"name": "r²SCAN+rVV10 by independent particles, moved to HSE06's gap, without excitons, local fields, phonons or spin–orbit coupling", "program": "dft", "known_error": "We have no test on magnets, and in our tests on 54 other crystals with direct gaps over 1.2 eV, it missed the refractive index measured below the gap by 3% on average."}, "notes": ["The onsets share the error of HSE06's gap. We have no test on such magnets, and in our tests on 44 magnetic insulators of 3d metals HSE06 missed the measured gap by 0.7 eV on average.", "The remaining notes are on the crystal's structure and ground state.", "r²SCAN+rVV10 can choose the wrong magnetic order, or give one to a crystal that really has none."], "caution": "Some of these results are doubtful; see the notes after them.", "structure": {"cell": {"a": 5.731, "b": 9.052, "c": 6.596, "beta": 91.07}, "sites": [["K", "1a", 0, 0, 0], ["Na", "2l", 0.5, 0.2636, 0.5], ["Ce", "1b", 0, 0.5, 0], ["Cl", "2m", 0.2339, 0, 0.472], ["Cl", "2n", 0.2498, 0.5, 0.3374], ["Cl", "4o", 0.2496, 0.2846, 0.8504]], "relaxed_in": "r²SCAN+rVV10", "starting_structure": "a calculated one from the Alexandria database"}, "values": {"refractive_index_at_long_wavelengths": 2.06, "electronic_permittivity": 4.46, "refractive_index_at_589_nm": 1.66, "refractive_index_at_589_nm_by_polarisation": {"along a": 1.35, "along c": 1.81, "along b": 1.82}, "birefringence_at_long_wavelengths": 0.981, "birefringence_at_589_nm": 0.475, "abbe_number": null, "onset_of_direct_absorption_at_1_per_μm_eV": 1.82, "onset_above_band_gap_eV": 0.0, "onset_of_direct_absorption_at_10_per_μm_eV": 1.82, "direct_absorption_at_589_nm_per_μm": 25, "efficiency_of_an_ideal_solar_cell_0.5_μm_thick_by_direct_absorption_percent": 26.6}, "ground_state": {"method": "r²SCAN+rVV10", "program": "dft", "energy_above_hull_meV_per_atom": 80, "magnetic_order": "antiferromagnetic"}, "notes_on_the_results": {"notes": ["Every transition is moved up by 1.02 eV, which makes the least direct gap 1.82 eV, as in HSE06. That is also its band gap.", "The transition across r²SCAN+rVV10's least direct gap is allowed: its Kane energy 2|p|²/m is 1.95 eV, as a mean over polarisations.", "Some polarisation reaches 1 per μm at 1.82 eV, and at 2.95 eV all of them do, a spread of 1.13 eV. The first polarisation lies along a and the last along b, 90° apart.", "Up to 9 eV, the mean ε₂, smoothed by 0.1 eV, has 5 peaks, of which the lowest in energy and the most prominent are 12 at 1.9 eV, 1.8 at 3.1 eV, 1.7 at 5.3 eV and 1.9 at 7.7 eV.", "Light of 589 nm lies above the direct gap, so the index there is the real part of a complex one, which we haven't tested and which can change fast with the wavelength. The mean index doesn't rise from 656 nm to 486, where it is 2.53 and 1.46, so it has no Abbe number.", "The mean indices, the absorption, its onsets and the efficiency are from n and k averaged over the three principal polarisations, whose permittivities are the eigenvalues of the complex tensor. The electronic permittivity is the mean of those eigenvalues in the static limit, and so needn't be the mean index squared. At 589 nm the three polarisations have indices of 1.35, 1.81 and 1.82, and coefficients 4πk/λ of 75, under 0.01 and under 0.01 per μm. The onsets that are given for single polarisations are for linear ones, which needn't be these. Where the polarisations differ much, a real film or powder can be far from their mean, depending on its grains' size and orientation. For the first polarisation, ε₁ is negative, and a flat face would reflect 70% of the light, so the coefficient says how fast light dies away inside the crystal, and not how much of a beam is absorbed. Strong transitions at lower photon energies push at least one polarisation's ε₁ near or below zero there. Local fields and those transitions' lifetimes would move and weaken that resonance, so the values at this wavelength are only rough.", "Sunlight (AM1.5G) offers 19.1 mA/cm² above the band gap of 1.82 eV, of which a film 500 nm thick on a mirror, with no reflection at its front, absorbs 19.0. With only the radiative loss of a perfect absorber with that gap, a film's efficiency would be 26.6%. That is as uncertain as the absorption near the edge.", "The shift exceeds the gap that it corrects, so the strength of the absorption near the edge is uncertain. Where that absorption is strong, the index is uncertain too, even at long wavelengths. In a magnet one shift for all transitions is crude, and those within an ion's own shell, which colour many such crystals, are missing. r²SCAN+rVV10 misplaces the f levels of Ce, so the transitions from or to them are unreliable.", "The remaining notes are on the crystal's structure and ground state.", "Where a spin is spread over several atoms, as here, the gap in r²SCAN+rVV10 was typically about half of HSE06's in our tests."]}, "run_times": {"this_property": ["HSE06 single point with band energies (24 atoms, 18 k-points, bands at 9 k-points, spin-polarised): 11 min on 32 vCPUs (Intel Xeon).", "r²SCAN+rVV10 single point with independent-particle optics, 2 runs (24 atoms, 60 k-points, spin-polarised): 69 s (1 k-point for the optics, 62 empty bands) and 93 min (145 empty bands, k·p interpolation between the k-points) on 16 vCPUs (Intel Xeon).", "Together these used 31 vCPU-hours."]}}